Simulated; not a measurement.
{"formula": "Hf2TiZn", "space_group": "P4/mmm", "property": "optical response and colour of a metal", "method": {"name": "r²SCAN", "program": "dft", "known_error": "In our tests on 21 metals, its reflectance near 633 nm missed the measured one by 4 percentage points in the median, but by 19 to 28 in copper, TiN and AuAl₂, and in an earlier test by 38 in VN."}, "notes": ["The spectrum is that of independent particles, without local fields or spin–orbit coupling. The free electrons' damping isn't calculated, but taken as 0.1 eV. The transitions between bands are smeared by 0.1 eV, and their lifetimes, which would smooth peaks and dips, are left out.", "A reflectance is a flat surface's at normal incidence, and the colour is that of its mirror reflection in daylight. They and ε are means over polarisations. The film is free-standing and has that mean ε, and the sunlight is AM1.5G. The sphere is far smaller than the wavelength, and a value for a range is a mean over photon energy. The dip is the lowest clear local minimum from 390 to 750 nm, and its place is only rough.", "These are the figures of the magnetic order that is given, and can change much with that order. The plasma energy and colour can be far off if the moments are false.", "The lowest plasmon is taken as the first energy at which ε₁ rises through zero with an ε₂ under 2, or under 5 if that zero is sharp. The strongest peak of energy loss can lie far higher. Over 8 eV ε₁ often grazes zero, so the plasmon can be many eV wide, and another zero could have counted. Its energy hasn't been tested against measurement.", "The remaining notes are on the crystal's structure and ground state.", "r²SCAN can give a metal moments that are too large, or that the real one lacks, and can choose the wrong order."], "values": {"unscreened_plasma_energy_of_free_electrons_eV": 3.15, "least_unscreened_plasma_energy_over_polarisations_eV": 3.0, "polarisation_of_plasmon_and_onset": "along c", "lowest_plasmon_eV": 16.01, "interband_onset_eV": null, "reflectance_percent": {"450 nm": 50, "550 nm": 48, "633 nm": 48, "650 nm": 48}, "permittivity_at_633_nm": {"ε1": 5.4, "ε2": 18}, "dip_in_reflectance": {"wavelength_nm": 720, "reflectance_percent": 46}, "interband_ε2": {"0.5 eV": 52, "0.75 eV": 46, "1 eV": 35, "1.25 eV": 24, "1.5 eV": 17, "2 eV": 18, "3 eV": 16, "5 eV": 8.0}, "colour_CIELAB": {"L*": 75, "a*": 1, "b*": -1, "C*": 2}, "sunlight_absorbed_by_an_opaque_piece_percent": 46, "daylight_through_a_10_nm_film_percent": 25, "width_of_hyperbolic_range_eV": 0.0, "absorption_of_a_small_sphere_in_water_um2_per_um3": {"400 to 700 nm": 13, "700 to 1350 nm": 6.4}, "mean_interband_ε2_from_800_to_2500_nm": 34}, "structure": {"cell": {"a": 3.276, "c": 7.102}, "sites": [["Hf", "2g", 0, 0, 0.2583], ["Ti", "1c", 0.5, 0.5, 0], ["Zn", "1d", 0.5, 0.5, 0.5]], "relaxed_in": "r²SCAN", "starting_structure": "a calculated one from the Alexandria database"}, "ground_state": {"method": "r²SCAN", "program": "dft", "energy_above_hull_meV_per_atom": 50, "magnetic_order": "antiferromagnetic"}, "notes_on_the_results": {"notes": ["The free electrons' plasma energy is 3.15 eV (3.0 across c and 3.4 along c). The plasmon is given for light polarised along c, where the crystal conducts best. That polarisation's ε₁ first rises through zero at 0.80 eV, but with an ε₂ of 27 that is too damped to count as a plasmon. The lowest zero that is sharp, or has little loss, is the plasmon at 16.01 eV.", "For light polarised along c, the ε₂ of the transitions between bands is already over 1 at 0.3 eV, the lowest energy that is looked at, so no onset is given. A clear window, in which it stays under 1 just above the plasmon, is looked for only where the plasmon lies under 5 eV.", "At 633 nm, depending on the polarisation, it reflects 50% across c and 45% along c, a contrast of 5 points.", "The absorption of a small sphere of it in water has no strong, clear peak between 0.5 and 5 eV, but rises to 65 μm² per μm³ by 5 eV. The sphere's plasmon needs ε₁ near −3.5 and a small ε₂.", "From 0.81 eV to 1.54 eV, ε₁ is negative for one polarisation and positive for another, and that is the widest of several such stretches. But to count as hyperbolic it has to be larger in size than ε₂ in both, and no such range is 0.05 eV wide. Within that stretch it comes nearest at 0.96 eV, where ε is −10 + 43i across c and 5.5 + 28i along c."]}, "run_times": {"this_property": ["r²SCAN single point with independent-particle optics (8 atoms, 576 k-points, 153 bands, k·p interpolation between the k-points, spin-polarised): 4.8 min on 4 vCPUs (AMD EPYC)."]}}